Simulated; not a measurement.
{"formula": "Ce2InS5", "space_group": "Pbam", "property": "plasma frequency and Fermi velocity", "method": {"name": "r²SCAN", "program": "The DFT code and BoltzTraP2 26.3.1", "known_error": "In our tests on 28 metals, its plasma frequencies missed the measured ones by 13% in the median and were mostly too high, most of all in the magnets Fe and FeSn, at 1.7 and 2.6 times the measured."}, "notes": ["BoltzTraP2 interpolated the bands from 440 irreducible k-points. The sums over the Fermi surface are at 300 K, without spin–orbit coupling. The plasma frequency is Drude's, unscreened. All electrons are taken to have one mean free path λ, which isn't calculated. Correlations that make electrons heavier are left out.", "These are the figures of the magnetic order that is given, and can change much with that order.", "Where Ce's 4f states lie at the Fermi level, their correlation can make the real velocity and plasma frequency far lower.", "The remaining notes are on the crystal's structure and ground state.", "r²SCAN leaves the 4f electron of trivalent Ce at the Fermi level, which can make an insulator a metal. A partly filled 4f shell has several states in r²SCAN, and a calculation can end in one that is up to 0.1 eV per atom above the lowest.", "r²SCAN can give a metal moments that are too large, or that the real one lacks, and can choose the wrong order."], "caution": "Some of these results are doubtful; see the notes after them.", "structure": {"cell": {"a": 7.701, "b": 11.579, "c": 3.919}, "sites": [["Ce", "4g", 0.0288, 0.3243, 0], ["In", "2b", 0, 0, 0.5], ["S", "2d", 0, 0.5, 0.5], ["S", "4g", 0.1707, 0.0943, 0], ["S", "4h", 0.18, 0.8029, 0.5]], "relaxed_in": "r²SCAN", "starting_structure": "a calculated one from the Alexandria database"}, "values": {"plasma_frequency_eV": 0.59, "rms_fermi_velocity_1e5_m_per_s": 0.57, "resistivity_times_mean_free_path_1e-16_ohm_m2": 88.7, "lowest_plasma_frequency_eV": 0.12, "highest_plasma_frequency_eV": 1.0, "resistivity_times_mean_free_path_along_best_axis_1e-16_ohm_m2": 31.2, "resistivity_times_mean_free_path_along_worst_axis_1e-16_ohm_m2": null}, "ground_state": {"method": "r²SCAN", "program": "dft", "energy_above_hull_meV_per_atom": 32, "magnetic_order": "antiferromagnetic", "kind_of_order_is_decided_in_this_method": false}, "notes_on_the_results": {"notes": ["The plasma frequency is 1.00 eV along c, 0.14 along b and 0.12 along a, with a root mean square of 0.59. On their own k-mesh, these sums have 0.88 states per eV and atom at the Fermi level.", "The resistivity times λ is 31.2 × 10⁻¹⁶ Ω m² along c, 1100 along b and 1200 along a, with a harmonic mean of 88.7. A product of over 999 isn't given as a value, since it is only rough, and the k-mesh's noise can make it far too low.", "A plasma frequency under 0.2 eV may be mostly the k-mesh's noise.", "The remaining notes are on the crystal's structure and ground state.", "The magnetic order is undecided, since the lowest states are too close to rank with confidence."]}, "run_times": {"this_property": ["r²SCAN single point with band energies, 5 runs (16 atoms, 300 k-points, spin-polarised): from 38 s (bands at 170 k-points) to 94 s (bands at 65 k-points) on 16 vCPUs, summing to 5.3 min.", "BoltzTraP2, band interpolation and Boltzmann transport, 3 runs (16 atoms, 12 bands): from 3 s (65 irreducible k-points) to 4 s (170 irreducible k-points) on 4 vCPUs (AMD EPYC), summing to 10 s.", "Together these used 85 vCPU-minutes."]}}